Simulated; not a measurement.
{"fragment": "SiH2Cl2", "formula": "SiH2Cl2", "face": "Rh(211)", "about": "Part of a network of reactions for the thermal atomic layer deposition of Rh on itself. The slab was cut from the crystal at rev-vdW-DF2's lattice (a = 3.811 Å), and is 8.4 Å thick, with its lowest 50% of atoms held. It has (111) terraces three atoms wide, between (100) steps. In rev-vdW-DF2's tests of this slab with Cl, CO and an adatom, a finer k-mesh than the energies' moved an energy of adsorption by up to 0.02 eV (1.3%), a wider cell (where the site was the same) by 0.006 eV (0.4%), and more held layers by 0.03 eV (1.7%), where the percentages are of those energies' mean size. The clean slab has no moment in rev-vdW-DF2, but r²SCAN+rVV10 has a magnetic state that is 2 meV an atom lower, which isn't used.", "method": "Plane-wave PAW DFT. rev-vdW-DF2 made the structures and vibrations, from starts that learned potentials proposed, and r²SCAN+rVV10, optB88-vdW and RPBE are single points on those structures. optB88-vdW is close kin to rev-vdW-DF2, so their agreement shows little, and RPBE has no dispersion, so it binds large fragments too weakly. A star marks what is adsorbed. Each fragment is alone in its cell on a clean face, where a film that grows is crowded and rough. Energies are electronic, with no zero-point energy unless they say so. The slab is Rh72, with its lowest 36 atoms held, in a cell of 1.07 nm² by 25 Å, with a dipole correction. Its k-mesh is 2×2 shifted for structures and 3×3 for energies, which are extrapolated from a Gaussian smearing of 0.2 eV. Each energy had a search for lower electronic states. rev-vdW-DF2's also tested for a magnet, and the other methods have spin only where it found one. Free molecules and solids were relaxed in rev-vdW-DF2 too, in cells and meshes of their own, and each method has one cutoff for them and the slab. Atoms count as bonded within 1.22 times the sum of their covalent radii plus 0.1 Å, and hollows of different stacking aren't told apart. Wavenumbers are with the slab held still, so by the reduced mass the stretch of a bond to one of its atoms is too low, by up to about half where that atom is much the lighter.", "search": "The learned potential PET-MAD relaxed 112 starts, which were made by bringing the free molecule down onto the face, so a form that lies behind a barrier isn't among them. It then tried 64 changes to the lowest. Another learned potential relaxed 144 more starts. DFT relaxed 3 of the proposed structures.", "known_errors": ["Against 9 binding energies of H, O and small molecules on Ru, Rh and Ir, derived from measurements, the mean absolute error was 0.33 eV (29% of the mean size) in rev-vdW-DF2, 0.49 (43%) in r²SCAN+rVV10, 0.33 (29%) in optB88-vdW and 0.29 (25%) in RPBE. In rev-vdW-DF2, all of them were too strong. RPBE's error is mostly that of NH₃ and two alkanes, which it binds too weakly or not at all. In rev-vdW-DF2, 7 differences between them of over 0.2 eV (0.61 on average) were 25% off, and 100% had the right sign. So rev-vdW-DF2 missed our pass mark (0.2 eV and 25%, with differences under 50% off and 85% right in sign). Trends between faces are barely tested. No measured case had a halogen, a precursor or a large ligand, or was on Mo or a compound.", "A random 75 early fragments were searched again, about three times as hard and from another seed. In rev-vdW-DF2 that found a state over 0.1 eV lower (3% of a mean formation energy) in 6 of them, by at most 0.8 eV. The larger ones among them had had about 50 to 65 starts on PET-MAD, where later ones have 112."], "first_starts_that_became_something_else_on_PET-MAD": {"SiCl2* + 2 H*": 43, "SiCl* + Cl* + 2 H*": 26, "SiHCl* + Cl* + H*": 25, "SiH* + 2 Cl* + H*": 12, "others": 2}, "adsorption_energy_eV": {"reaction": "SiH2Cl2(g) → SiH2Cl2*", "rev-vdW-DF2": -0.89, "r²SCAN+rVV10": -1.1, "optB88-vdW": -0.92, "RPBE": 0.12, "range": "1.22 eV, 161% of their mean size (0.21 eV without RPBE)", "signs": "differ, but only by RPBE's"}, "formation_energy_eV": {"reaction": "2 HCl(g) + SiH4(g) → SiH2Cl2* + 2 H2(g)", "rev-vdW-DF2": -2.48, "r²SCAN+rVV10": -2.77, "optB88-vdW": -2.57, "RPBE": -1.3, "range": "1.47 eV, 64% of their mean size (0.29 eV without RPBE)", "signs": "agree"}, "desorption": {"about": "Whole, by detailed balance with an ideal gas, assuming that every collision sticks with no barrier, on 15 sites a nm². It may react sooner. The adsorbate's atoms vibrate harmonically on a rigid slab, with imaginary modes and those under 50 cm⁻¹ raised to that, which understates the entropy of what is loosely bound.", "°C": [200, 300, 400], "rev-vdW-DF2_zero_point_change_on_adsorbing_eV": 0.0, "free_energy_of_adsorption_at_10_Pa_eV": {"rev-vdW-DF2": [0.32, 0.56, 0.8], "r²SCAN+rVV10": [0.1, 0.34, 0.58], "optB88-vdW": [0.28, 0.52, 0.76]}, "log10_rate_constant_per_s": {"rev-vdW-DF2": [7.3, 8.8, 9.8], "r²SCAN+rVV10": [5.0, 6.9, 8.2], "optB88-vdW": [6.9, 8.5, 9.5], "range": [2.3, 1.9, 1.6]}, "unbound_at_this_structure_or_too_weakly_bound_for_a_rate_in": ["RPBE"]}, "in_rev-vdW-DF2": {"bonded": "Cl to 1 Rh (×2)", "bonds_to_the_slab_Å": {"Cl1–Rh(s)": [2.52], "Cl5–Rh(s)": [2.52]}, "own_bonds_Å": {"Cl1–Si2": 2.09, "Si2–H3": 1.49, "Si2–H4": 1.49, "Si2–Cl5": 2.09}, "bader_charge_e": 0.05, "bader_charges_e": {"Cl1": -0.69, "Si2": 2.67, "H3": -0.62, "H4": -0.61, "Cl5": -0.69}, "work_function_eV": {"clean": 5.15, "with_it": 4.39}, "d_band_centre_of_the_bonded_atoms_when_clean_eV": -1.6, "largest_move_of_a_slab_atom_Å": 0.05, "wavenumbers_cm-1": "24 30 38 89 125 129 170 453 489 538 628 776 852 2091 2189", "poses_and_their_eV_above_it_on_the_structures_mesh": [["Cl to 1 Rh (×2)", 0.0], ["Cl to 1 Rh (×2)", 0.06]], "structure_Å": "Cl1 0.00 0.00 2.44; Si2 2.08 -0.11 2.60; H3 2.41 0.28 4.00; H4 2.73 0.67 1.51; Cl5 2.60 -2.13 2.44; Rh(s) -0.17 -0.71 0.03; Rh(s) 1.94 -2.44 0.03"}, "run_times": ["a search for a fragment's poses with the learned potential PET-MAD (77 atoms): 849 s on 16 vCPUs (AMD EPYC).", "relaxations with a learned potential, and not DFT (77 atoms): 24 s on one shared H100.", "rev-vdW-DF2 relaxation of a slab, 4 runs (72 to 77 atoms): 34 to 363 s each on 16 vCPUs (AMD EPYC, Intel Xeon).", "rev-vdW-DF2 single point on a slab, with a search for lower electronic states, 3 runs (72 to 77 atoms): 25 to 1,224 s each on 16 vCPUs (AMD EPYC, Intel Xeon).", "r²SCAN+rVV10 single point on a slab, with a search for lower electronic states, 2 runs (72 to 77 atoms): 122 to 423 s each on 16 vCPUs (AMD EPYC, Intel Xeon).", "optB88-vdW single point on a slab, with a search for lower electronic states, 2 runs (72 to 77 atoms): 38 to 55 s each on 16 vCPUs (AMD EPYC).", "RPBE single point on a slab, with a search for lower electronic states, 2 runs (72 to 77 atoms): 29 to 41 s each on 16 vCPUs (AMD EPYC).", "rev-vdW-DF2 force constants of an adsorbate by finite differences in the DFT code (77 atoms): 666 s on 16 vCPUs (Intel Xeon)."]}